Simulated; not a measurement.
{"formula": "RhSn2", "space_group": "I4/mcm", "property": "relaxed structure and ground state", "method": {"name": "rev-vdW-DF2", "program": "VASP 6.6.1", "in_general": "The crystal is relaxed with density functional theory in VASP, a plane-wave PAW code, using rev-vdW-DF2, a nonlocal van der Waals functional, with spin. DFT starts from a learned potential's guess (PET-MAD or PET-OMat) where that lies near the starting structure, and from the starting structure too where the guess goes far. A few collinear magnetic orders are tried wherever a moment survives, and the relaxation keeps the starting symmetry unless such an order lowers it. All this is at 0 K, for perfectly ordered crystals, without zero-point energy, spin–orbit coupling or a Hubbard U. VASP gives the energies, forces and stresses, and our own optimiser moves the atoms and the cell, with the stress corrected for the finite cutoff."}, "values": {"volume_Å3_per_atom": 19.92, "density_g_per_cm3": 9.46, "formation_energy_eV_per_atom": -0.396, "band_gap_eV": 0.0, "magnetic_order": "none"}, "structure": {"cell": {"a": 6.455, "c": 5.736}, "sites": [["Rh", "4a", 0, 0, 0.25], ["Sn", "8h", 0.1622, 0.6622, 0]], "relaxed_in": "rev-vdW-DF2", "starting_structure": "a measured one from the Crystallography Open Database", "before_relaxation": {"space_group": "I4/mcm", "cell": {"a": 6.41, "c": 5.656}, "sites": [["Rh", "4a", 0, 0, 0.25], ["Sn", "8h", 0.1605, 0.6605, 0]]}}, "measured": ["Measured at an unlisted temperature: a = 6.410 Å and c = 5.656 Å (Havinga et al., Journal of the Less-Common Metals 27, 169, 1972; COD 1523795). The relaxed volume is 2.8% larger. In the measured cell, the relaxed fractional coordinates put every atom within 0.02 Å of its measured place."], "notes_on_the_results": {"notes": ["Relaxed RhSn₂: space group I4/mcm, 6 atoms in the primitive cell, 19.92 Å³ per atom, 9.46 g/cm³", "Neighbours: Rh has 8 Sn at 2.81 Å and 2 Rh at 2.87 Å. Sn has 4 Rh at 2.81 Å and 11 Sn at 2.96 to 3.55 Å.", "Formation energy: −0.396 eV per atom, from fcc Rh (space group Fm-3m) and grey Sn (space group Fd-3m).", "Magnetism: no moments. No lower state came from starting with parallel spins.", "Band gap (rev-vdW-DF2): none, so it is a metal. The density of states at the Fermi level, averaged over about 0.1 eV, is 0.43 per eV per atom."]}, "run_times": {"this_calculation": ["VASP, rev-vdW-DF2 single point, 4 runs (6 atoms): from 35 s (45 k-points, spin-polarised, light settings) to 83 s (192 k-points, spin-polarised, light settings) on 16 vCPUs, summing to 3.7 min.", "The learned potential PET-OMat, finite-difference Hessian to precondition DFT's relaxation, 2 runs (6 atoms): 7 to 11 s each on 4 vCPUs (Intel Xeon).", "VASP, rev-vdW-DF2 relaxation, 2 runs (6 atoms, 3 steps): 1.9 min (192 k-points) and 3.2 min (360 k-points) on 16 vCPUs (Intel Xeon).", "VASP, rev-vdW-DF2 single point with band energies (6 atoms, 360 k-points, bands at 94 k-points): 1.8 min on 16 vCPUs (Intel Xeon).", "Together these used 2.9 vCPU-hours."]}}